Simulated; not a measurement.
{"formula": "KNbO3", "space_group": "Pm-3m", "property": "relaxed structure and ground state", "method": {"name": "BEEF-vdW", "program": "VASP 6.6.1", "in_general": "The crystal is relaxed with density functional theory in VASP, a plane-wave PAW code, using BEEF-vdW, a nonlocal van der Waals functional that was trained on molecules, solids and surfaces, with spin. DFT starts from a learned potential's guess (PET-MAD or PET-OMat) where that lies near the starting structure, and from the starting structure too where the guess goes far. A few collinear magnetic orders are tried wherever a moment survives, and the relaxation keeps the starting symmetry unless such an order lowers it. All this is at 0 K, for perfectly ordered crystals, without zero-point energy, spin–orbit coupling or a Hubbard U. VASP gives the energies, forces and stresses, and our own optimiser moves the atoms and the cell, with the stress corrected for the finite cutoff."}, "values": {"volume_Å3_per_atom": 13.19, "density_g_per_cm3": 4.53, "formation_energy_eV_per_atom": -2.525, "band_gap_eV": 1.55, "least_direct_gap_eV": 2.21, "magnetic_order": "none"}, "structure": {"cell": {"a": 4.04}, "sites": [["K", "1a", 0, 0, 0], ["Nb", "1b", 0.5, 0.5, 0.5], ["O", "3c", 0, 0.5, 0.5]], "relaxed_in": "BEEF-vdW", "starting_structure": "a calculated one from the Materials Project", "before_relaxation": {"space_group": "Pm-3m", "cell": {"a": 4.09}, "sites": [["K", "1a", 0, 0, 0], ["Nb", "1b", 0.5, 0.5, 0.5], ["O", "3c", 0, 0.5, 0.5]]}}, "measured": ["Measured at an unlisted temperature, in space group Amm2: a = 3.971 Å, b = 5.697 Å and c = 5.720 Å (Katz and Megaw, Acta Crystallographica, 1967; COD 2310011). The relaxed volume is 1.9% larger. The relaxed crystal is more symmetric than the measured one: its cell's shape differs by strains of up to 1.1%, and its atoms are displaced by up to 0.12 Å."], "notes_on_the_results": {"notes": ["Relaxed KNbO₃: space group Pm-3m, 5 atoms in the primitive cell, 13.19 Å³ per atom, 4.53 g/cm³", "Neighbours: K has 12 O at 2.86 Å [KO₁₂ cuboctahedron]. Nb has 6 O at 2.02 Å [NbO₆ octahedron]. O has 2 Nb at 2.02 Å (180° apart) and 4 K at 2.86 Å. The shortest K–Nb distance is 3.50 Å.", "Formation energy: −2.525 eV per atom, from bcc K (space group Im-3m), bcc Nb (space group Im-3m) and O₂ molecules.", "Magnetism: no moments survive from a start with parallel spins.", "Band gap (BEEF-vdW): 1.55 eV, indirect, from R to Γ. The least direct gap is 2.21 eV, at Γ."]}, "run_times": {"this_calculation": ["The learned potential PET-MAD, first guess at the structure, which DFT may not use (5 atoms): 11 s on 4 vCPUs (AMD EPYC).", "VASP, BEEF-vdW single point, 2 runs (5 atoms): 21 s (5×5×5 k-mesh, spin-polarised, light settings) and 25 s (500 k-points) on 16 vCPUs (AMD EPYC).", "The learned potential PET-OMat, finite-difference Hessian to precondition DFT's relaxation (5 atoms): 12 s on 4 vCPUs (AMD EPYC).", "VASP, BEEF-vdW relaxation (5 atoms, 5×5×5 k-mesh, 3 steps): 32 s on 16 vCPUs (Intel Xeon).", "VASP, BEEF-vdW single point with band energies (5 atoms, 128 k-points, bands at 49 k-points): 25 s on 16 vCPUs (AMD EPYC).", "Together these used 29 vCPU-minutes."]}}